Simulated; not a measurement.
{"formula": "Sr2Ca2BiSbO", "space_group": "I4mm", "property": "dielectric response", "method": {"name": "r²SCAN perturbation theory for the field, and r²SCAN+rVV10 finite displacements for the vibrations, at 0 K", "program": "dft", "known_error": "In our tests against measurements, in r²SCAN, electronic permittivities of main-group and closed-shell compounds were typically 4% too high (65 crystals), and static ones under 20 were 4% off (85, mostly measured at room temperature)."}, "notes": ["In our tests on crystals that have gaps under 1.5 eV and no Pb or Bi, the electronic permittivity was up to 40% off.", "The indices and the reflectance, at normal incidence, hold well below the gap and above the vibrations, and the polarisability is by Clausius and Mossotti's relation. A single permittivity is a mean over directions, and the single index and the reflectance follow from the mean electronic permittivity. The principal indices are listed lowest first, and the birefringence is their spread.", "Tensors have x along a and y in the plane of a and b, and a Born tensor is that of the atom at its site's listed position, with a row for each direction of the field. An element's sites are numbered in the structure's order.", "The listed frequencies are harmonic, at Γ and transverse, with each degenerate set given once. Stability away from Γ wasn't calculated.", "The static permittivity is for a cell that keeps its shape, so it leaves out any part from a piezoelectric strain.", "The remaining notes are on the crystal's structure and ground state.", "Without spin–orbit coupling, the gap in r²SCAN+rVV10 of a compound of Pb, Bi or Po can be far wider than the real one, as it is in PbTe and Bi₂Te₃.", "With spin–orbit coupling a gap in r²SCAN+rVV10 is usually too narrow, so it needn't be nearer the real one than the gap without."], "caution": "Some of these results are doubtful; see the notes after them.", "values": {"static_permittivity": 17.7, "electronic_permittivity": 7.82, "ionic_permittivity": 9.92, "refractive_index": 2.8, "principal_refractive_indices": [2.708, 2.841, 2.841], "birefringence": 0.133, "reflectance_below_the_gap": 0.224, "electronic_polarisability_Å3_per_formula_unit": 32.3, "static_permittivity_tensor": [[16.7, 0, 0], [0, 16.7, 0], [0, 0, 19.8]], "electronic_permittivity_tensor": [[8.07, 0, 0], [0, 8.07, 0], [0, 0, 7.33]], "born_charges_e": [{"site": "Sr1", "mean": 2.37, "tensor": [[2.43, 0, 0], [0, 2.43, 0], [0, 0, 2.25]]}, {"site": "Sr2", "mean": 2.3, "tensor": [[2.43, 0, 0], [0, 2.43, 0], [0, 0, 2.06]]}, {"site": "Ca", "mean": 2.23, "tensor": [[2.66, 0, 0], [0, 1.9, 0], [0, 0, 2.13]]}, {"site": "Bi", "mean": -2.86, "tensor": [[-2.94, 0, 0], [0, -2.94, 0], [0, 0, -2.7]]}, {"site": "Sb", "mean": -3.09, "tensor": [[-3.1, 0, 0], [0, -3.1, 0], [0, 0, -3.08]]}, {"site": "O", "mean": -3.19, "tensor": [[-3.38, 0, 0], [0, -3.38, 0], [0, 0, -2.8]]}], "infrared_active_frequencies_cm-1": [66, 87, 107, 112, 118, 121, 133, 152, 233, 288, 298], "permittivity_that_each_adds": [0.05, 2.72, 0.52, 2.47, 0.37, 0.05, 1.37, 0.02, 0.02, 1.81, 0.52], "other_optical_frequencies_cm-1": [161], "highest_polar_longitudinal_frequency_cm-1": 338}, "structure": {"cell": {"a": 4.792, "c": 16.982}, "sites": [["Sr", "2a", 0, 0, 0], ["Sr", "2a", 0, 0, 0.3298], ["Ca", "4b", 0, 0.5, 0.1621], ["Bi", "2a", 0, 0, 0.798], ["Sb", "2a", 0, 0, 0.5299], ["O", "2a", 0, 0, 0.1606]], "relaxed_in": "r²SCAN+rVV10", "starting_structure": "a calculated one from the Open Quantum Materials Database"}, "ground_state": {"method": "r²SCAN+rVV10", "program": "dft", "energy_above_hull_meV_per_atom": 1, "magnetic_order": "none"}, "notes_on_the_results": {"notes": ["The least direct gap is only 1.22 eV in r²SCAN+rVV10, whose gaps are usually too narrow, and spin–orbit coupling is left out, so the electronic permittivity and the figures that follow from it may be far off.", "Of the 9.92 that the ions add to the mean permittivity, 2.72 comes from the vibration at 87 cm⁻¹ (kinetic energy 60% Sr and 34% Bi), 2.47 from that at 112 cm⁻¹ (70% Sr, 16% Bi and 13% Sb) and 1.81 from that at 288 cm⁻¹ (93% O). The polar vibrations' mean frequency, weighted by what each adds and taken over inverse squares, is 116 cm⁻¹.", "The lowest optical vibration's kinetic energy is 39% Bi, 31% Sb and 29% Sr, and the highest one's 53% O and 42% Ca."]}, "run_times": {"this_property": ["r²SCAN+rVV10 finite-difference Γ-point phonons with their ground state (7 atoms, 147 k-points): 41 s on 16 vCPUs (AMD EPYC).", "r²SCAN DFPT permittivity and Born charges with their ground state (7 atoms, 147 k-points, 1,176-point k-mesh for the density and further k-points of its own for the field's response): 71 s on 16 vCPUs (AMD EPYC).", "Together these used 30 vCPU-minutes."]}}